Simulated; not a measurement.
{"formula": "LiTaF6", "space_group": "R-3", "property": "point defect", "of": {"defect": "interstitial Li"}, "method": {"name": "r²SCAN supercell at one k-point, searched from several starting structures in PBEsol, corrected for its size, and set against HSE06's band edges", "program": "VASP 6.6.1, with our DFT code for the band edges and the permittivity, and pydefect 0.10.1 for the correction"}, "notes": ["Charges from +1 to −1 were calculated, in a supercell of 64 atoms whose images lie 10.4 Å apart. There, at one mean-value k-point, away from Γ, VASP relaxed six defect structures with PBEsol, and then, with r²SCAN, the best at each charge that the defect held. A relaxation stops, often at its first step in the second functional, once it is predicted to gain under 4 meV more in the first or 8 meV in the second, and that gain is counted. One that runs out of steps may have up to 50 meV left. The size correction (after Kumagai and Oba) uses a static permittivity of 6.0 to 6.3 by axis.", "Only its likeliest places were calculated, so a lower one may have been missed. Only the nearest neighbours are listed, so longer bonds may be left out. HSE06 often makes so wide a gap too narrow, by a few tenths of an eV or, in the widest, by over 2 eV, so levels may lie further from one edge or both than is given, and one just inside the true gap may be missed. The edges' error also passes into the formation energies of charged states, and of those with a shallow or localised carrier.", "The remaining notes are on the crystal's structure and ground state.", "The gap of a halide in r²SCAN is typically 25 to 35% too narrow, by our tests.", "With spin–orbit coupling a gap in r²SCAN is usually too narrow, so it needn't be nearer the real one than the gap without."], "caution": "Some of these results are doubtful; see the notes after them.", "values": {"host_band_gap_eV": 8.61, "stable_charges": [1, 0], "further_charges_may_be_stable": true, "transition_levels": [{"charges": "+1/0", "above_valence_band_eV": 7.55, "below_conduction_band_eV": 1.07}], "formation_energy_with_fermi_level_at_valence_band_top_eV": {"+1": -6.21, "0": 1.34}, "formation_energy_with_fermi_level_in_mid_gap_eV": -1.9, "growth_for_these_energies": {"favours_the_defect": "most", "chemical_potentials_from_elements_at_0_K_eV": {"Li": -2.02}, "in_equilibrium_with": ["elemental Ta", "solid LiF from the Materials Project"]}, "opposite_growth": {"chemical_potentials_from_elements_at_0_K_eV": {"Li": -6.04}, "in_equilibrium_with": ["F₂ gas at 1000 K and 1 bar", "solid TaF₅ from the Materials Project"], "adds_to_formation_energy_eV": 4.01}, "unpaired_electrons": {"+1": 0, "0": 1}, "capture_of_a_carrier": {"charge_before": 0, "captures": "hole", "zero_phonon_line_eV": 7.55, "relaxation_energy_eV": 0.69, "mean_phonon_energy_meV": 74, "huang_rhys_factor": 9.2, "classical_barrier_to_nonradiative_capture_eV": 17.08, "emission_peak_if_radiative_eV": 6.86, "emission_width_at_300_K_eV": 0.56}}, "structure": {"cell": {"a": 5.205, "c": 13.618}, "sites": [["Li", "3a", 0, 0, 0], ["Ta", "3b", 0, 0, 0.5], ["F", "18f", 0.0088, 0.4023, 0.2475]], "relaxed_in": "r²SCAN", "starting_structure": "a calculated one from the Materials Project"}, "ground_state": {"method": "r²SCAN", "program": "our DFT code", "energy_above_hull_meV_per_atom": 0, "magnetic_order": "none"}, "notes_on_the_results": {"notes": ["Aligned by the mean electrostatic potential, HSE06's valence-band top lies 1.07 eV below r²SCAN's, and its conduction-band bottom 0.47 eV above r²SCAN's, whose gap is 7.08 eV with the supercell's settings. These values leave out spin–orbit coupling, which narrows the ground state's gap by 0.15 eV. Unless it is said below, a deep level stays put while those edges move, so its depth changes by that edge's shift.", "At a charge of +1, it has 6 F at 1.95 to 2.27 Å. At a charge of 0, with one unpaired electron and 91% of the atoms' spin on four Ta, it has 6 F at 1.93 to 2.24 Å. At a charge of −1, it has 6 F at 1.94 to 2.21 Å.", "From its element at 0 K, whatever else that would form, it costs 2.02 eV less.", "At a charge of 0 the defect can capture a hole from the valence-band top, which frees 7.55 eV. The atoms then move, by 1.0 amu^½ Å in mass-weighted distance, and give 0.69 eV to phonons, so the emission peaks at 6.86 eV. Of that relaxation, 0.53 eV is the correction for the cell's size, mostly for the ions' polarisation beyond it. The motion and its forces are only those within the cell. By the forces that set off that motion, the phonons' mean energy is 74 meV, and so the Huang–Rhys factor is 9.2. That makes the band 0.53 eV wide at half its height in the cold, and 0.56 eV at 300 K. The two states' parabolas cross 17.1 eV up, which is the classical barrier to capture without light. Any error in HSE06's gap passes into these energies. Stiff modes rule the phonons' mean energy, so the Huang–Rhys factor is a lower bound. The hole is taken from its band's edge, though by this method it first traps itself in this crystal, by 2.19 eV, which would lower the zero-phonon line by as much. In our tests in GaN, this method's emission peaks were 0.15 to 0.9 eV too low.", "At a charge of −1 the defect has more electrons than its kind usually holds. The extra electrons may be trapped on the host's atoms beside it, and no run shows whether they would be lower if trapped far away.", "At a charge of −1, but for the move of the conduction-band bottom to HSE06's, electrons are bound hardly more deeply than in the perfect crystal, if at all, and may lie on the host. So that charge isn't counted. Whether a charge more negative than 0 is stable isn't known, since that turns on an energy that this method can't give.", "These numbers aren't settled, and are only for information. With the Fermi level at the valence-band top, the formation energy came out at 9.76 eV at a charge of −1. Counted from the valence-band top, the runs put the level (0/−1) at 8.42 eV.", "F₂ is taken as no richer than at 1000 K and 1 bar, and all else is at 0 K. With the Fermi level less than 6.21 eV above the valence-band top its energy is below zero, so it would form until it had pushed the Fermi level back."], "on_the_method": {"known_error": "This sort of defect wasn't checked systematically, but donors' levels deeper than 0.1 eV were 0.4 eV from measured ones on average, and anion vacancies' 0.6 eV; formation energies were 0.5 eV off for Schottky and Frenkel pairs, nearly all in halides, and a like calculation of neutral oxygen vacancies was 0.8 eV off."}}, "run_times": {"this_property": ["Our DFT code, r²SCAN single point (8 atoms, 98 k-points): 5 s on 4 vCPUs (AMD EPYC).", "Our DFT code, HSE06 single point with band energies (8 atoms, 4×4×4 k-mesh, bands at 1 k-point): 12 s on 16 vCPUs (AMD EPYC).", "Our DFT code, r²SCAN single point with band energies (8 atoms, 6×6×6 k-mesh, bands at 4 k-points): 6 s on 4 vCPUs (AMD EPYC).", "Our DFT code, r²SCAN DFPT Γ-point phonons, permittivity and Born charges with their ground state (8 atoms, 98 k-points, further k-points of its own for the field's response): 13 s on 16 vCPUs (AMD EPYC).", "pydefect, finite-size charge corrections, 9 runs: 2 to 3 s each on 4 vCPUs (AMD EPYC), summing to 23 s.", "Its runs, timed or not, include those on the perfect crystal, and any on an element, but not those behind its hull of competing phases."]}}